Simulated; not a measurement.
{"formula": "KAl2O2(PO4)", "space_group": "C2/c", "property": "relaxed structure and formation energy", "method": {"name": "r²SCAN", "program": "dft", "known_error": "On oxides and halides in our tests, it missed measured formation enthalpies by 0.07 eV per atom and volumes by 1% on average. Its competing phases and elements may have used any of our builds. Put on one zero, their energies agreed within 0.13 meV per atom in nine of ten, but about one magnetic run in fifty ended in another state."}, "notes": ["A learned potential took the relaxation's first steps, and DFT finished it. No distortion of lower symmetry was looked for, except any that an order of spins or orbitals brings, so the crystal may be unstable against one.", "The hull is built from a list of measured and predicted phases of these elements, in the same method. Most of those were relaxed by a learned potential and then loosely by DFT, which in a few left the potential's cell as it was.", "A label such as O1 counts that element's sites, in the structure's order.", "The formation energy is relative to bcc K, fcc Al, black P (measured enthalpies usually start from red P or else from white P, which lies higher) and O₂ molecules.", "Our list of phases has no other structure of this formula, so none was compared.", "The gap in r²SCAN is typically 20 to 30% too narrow, by our tests."], "values": {"formation_energy_eV_per_atom": -2.866, "energy_above_hull_meV_per_atom": 52, "cohesive_energy_eV_per_atom": 5.71, "band_gap_eV": 5.37, "gap_is_direct": false, "least_direct_gap_eV": 5.44, "density_g_per_cm3": 2.91, "volume_Å3_per_atom": 12.55, "magnetic_order": "none", "dimensions_of_bonding": 3, "is_polar": false, "nearest_neighbours_Å": {"P–O": 1.53, "Al–O": 1.78, "K–O": 2.65}, "neighbours": {"K": "8 O at 2.65 to 3.00 Å", "Al": "5 O at 1.78 to 1.97 Å [AlO₅ trigonal bipyramid]", "P": "4 O (2 at 1.53 and 2 at 1.54 Å)", "O1": "1 P at 1.53 Å, 1 Al at 1.83 Å (P–O–Al 151°) and 1 K at 2.71 Å", "O2": "3 Al (1 at 1.78, 1 at 1.81 and 1 at 1.97 Å) and 1 K at 3.00 Å", "O3": "1 P at 1.54 Å, 1 Al at 1.85 Å (P–O–Al 148°) and 2 K at 2.65 and 2.73 Å"}, "shortest_distances_of_other_pairs_Å": {"Al–Al": 2.71, "K–P": 3.14, "K–Al": 3.55, "K–K": 3.69}, "lowest_mixture_of_other_formulas": [{"formula": "K3Al2(PO4)3", "space_group": "Pna2_1", "share_of_atoms": 0.667, "formation_energy_eV_per_atom": -2.723, "structure_is_from": "the Materials Project"}, {"formula": "Al2O3", "space_group": "R-3c", "share_of_atoms": 0.333, "formation_energy_eV_per_atom": -3.308, "structure_is_from": "the Materials Project"}], "energy_above_that_mixture_meV_per_atom": 52}, "structure": {"cell": {"a": 8.302, "b": 11.171, "c": 5.852, "beta": 112.33}, "sites": [["K", "4e", 0, 0.1003, 0.25], ["Al", "8f", 0.1238, 0.4231, 0.1424], ["P", "4e", 0, 0.7966, 0.25], ["O", "8f", 0.0668, 0.2786, 0.9852], ["O", "8f", 0.1258, 0.455, 0.4472], ["O", "8f", 0.1428, 0.1186, 0.7385]], "relaxed_in": "r²SCAN", "before_relaxation": {"source": "a calculated one from the Alexandria database", "space_group": "C2/c", "cell": {"a": 8.373, "b": 11.311, "c": 5.907, "beta": 112.13}, "sites": [["K", "4e", 0, 0.1004, 0.25], ["Al", "8f", 0.1236, 0.4231, 0.141], ["P", "4e", 0, 0.7959, 0.25], ["O", "8f", 0.0648, 0.2789, 0.9847], ["O", "8f", 0.126, 0.4557, 0.4457], ["O", "8f", 0.1432, 0.1196, 0.74]]}}, "notes_on_the_results": {"notes": ["Through its 5 O, Al shares edges with 2 Al, and corners with 2 Al (Al–O–Al 141°) and 2 P. Through its 4 O, P shares corners with 4 Al. That count leaves out K.", "No moments survive from a start with parallel spins.", "The band gap is indirect, from the zone-boundary point k = (0, 1, 0) to Γ. The least direct gap lies at Γ. Here k is in the reciprocal axes of the conventional cell."]}, "run_times": {"relaxation_and_ground_state": ["The learned potential PET-MAD, first guess at the structure, which DFT may not use (20 atoms): 13 s on 4 vCPUs (Intel Xeon).", "r²SCAN single point (20 atoms, 36 k-points, spin-polarised): 19 s on 4 vCPUs (AMD EPYC).", "r²SCAN single point (20 atoms, 175 k-points): 9 s on 16 vCPUs (Intel Xeon).", "r²SCAN relaxation (20 atoms, 36 k-points, 5 steps): 5 s on 16 vCPUs (Intel Xeon).", "r²SCAN single point with band energies (20 atoms, 36 k-points, bands at 93 k-points): 8 s on 16 vCPUs (Intel Xeon).", "r²SCAN single point with band energies (20 atoms, 36 k-points, bands at 10 k-points): 8 s on 4 vCPUs (Intel Xeon).", "Together these used 8.5 vCPU-minutes."]}}